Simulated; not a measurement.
{"material": "amorphous SiO₂/largely crystalline HfO₂ with an oxide layer of 75% Al and 25% Ga", "family": "dipole layers between amorphous silica and largely crystalline hafnia", "design": {"dopant": "Ga", "codopant": "Al", "share": 75}, "added_cations_1e14_per_cm2": {"Al": 5.44, "Ga": 1.81}, "method": "Learned potentials made this structure. NEP89 quenched the two films, and PET-MAD relaxed them, and then, with every mass set to 25 u, melted the middle of the stack at 5000 K, held it at 3200 K for 4.5 ps, cooled it to 1400 K in 9 ps and then to 100 K, and relaxed it. r²SCAN at 500 eV (PAW, Γ point, dipole correction) then relaxed it for up to 12 steps, towards 0.12 eV/Å. Atoms tagged 0 stayed where the potentials put them, and those tagged 2 moved as one body. The undoped stacks' and crystalline oxides' values were calculated beforehand in the DFT code, with the same PAW files. A threshold shift is the vacuum step of a blank, which is the same stack with a layer of HfO₂, less this stack's.", "check_against_measurements": "This method missed its check: for six elements, differences between mean shifts were 0.32 V off, where 0.25 was allowed and predicting no change gives 0.44. That supports a large change's direction, and not its size. The other quantities are unchecked. Measured with Al alone, in other stacks: +40 mV for each 10¹⁴/cm² (Suarez-Segovia et al., IEEE Electron Device Letters), and +0.12 V for 0.56 nm of its oxide (Zheng et al., IEEE Transactions on Electron Devices, 2022). No measured shift was compared for Ga.", "limits": "There is no silicon channel, gate metal or fixed charge, and the layer was put at the interface by hand. The potentials have no explicit long-range electrostatics. PET-MAD's energies favour large dipoles more than r²SCAN's do, so it probably exaggerates differences between layers. The slab's free faces can set its gap. The melt's height is fixed by an assumed volume for each oxide, which the added thickness mostly repeats.", "note": "This is one small glass. Its step scatters from glass to glass by 0.6 to 1.2 V, depending on the layer, so only the mean of many is a prediction. A state's shares are as the DFT code divides it among the atoms, and another division would give other shares.", "zero_of_the_shifts": "The blank only adds HfO₂ to HfO₂, which should shift nothing, yet its vacuum step lies 0.26 ± 0.05 V from that of the stack with no layer, for an unknown cause. So the zero of these shifts is unsure by about that much, and those from the blank were mostly more negative than the measured ones.", "threshold_shift_of_all_cells_V": {"mean": 0.193, "standard_error": 0.076, "cells": 128, "mean_from_the_stack_with_no_layer": 0.458}, "r2SCAN": {"vacuum_step_hafnia_less_silica_eV": -1.289, "slab_gap_eV": 4.001, "highest_filled_state_shares": {"Si": 0.0, "O": 0.94, "Hf": 0.04, "Al": 0.01, "Ga": 0.0}, "lowest_empty_state_shares": {"Si": 0.0, "O": 0.4, "Hf": 0.6, "Al": 0.0, "Ga": 0.0}, "threshold_shift_V": -0.238, "largest_force_left_eV_per_angstrom": 0.11, "dopants": {"Al": {"effective_coordination_number": 3.99, "oxygen_bond_angstrom": 1.782, "share_of_its_oxygens_on_Si": 0.43, "share_of_its_oxygens_on_Hf": 0.57}, "Ga": {"effective_coordination_number": 4.58, "oxygen_bond_angstrom": 1.938, "share_of_its_oxygens_on_Si": 0.2, "share_of_its_oxygens_on_Hf": 0.8}}, "Si_O_Si_bridges": 43, "oxygens_on_one_Si": 10, "O_O_bonds": 0}, "structure_from_the_learned_potentials": {"cell_angstrom": [10.5, 10.5, 29.0], "elements": "Si Si O O Si O Si O Si Si O O O O O O Si O O Si O O Si O O O O O Si O O O O Si O O Si Si O O Si O Si Si O O Si Si O O O O O O Si O O O O O O O Si O O Si O Si Si O O Si O O O Hf Hf O Hf Hf O Hf Hf O O O O O O Hf O O O O O O O O O Hf Hf O O O Hf Hf O O O Hf O O O O Hf O Hf O O Hf Hf O Hf Hf Hf Hf O O O O O Hf O Hf O O O O O Hf O O O Hf O O Al O O O O O O O O Al O Al O Al Al Al Ga Ga", "tags": "10101111000111100010000110110000000110011110001110101001110001100001000111221222111212212211122122212112111212222121112212112121112222112121112211111111111111111111", "positions_angstrom": [[0.91, 3.923, 13.193], [3.743, 7.962, 6.451], [10.443, 8.773, 15.79], [6.683, 7.696, 8.346], [9.577, 4.92, 11.12], [1.291, 7.894, 9.747], [7.002, 2.507, 14.733], [2.7, 5.618, 9.488], [7.82, 4.75, 7.504], [2.595, 2.684, 7.781], [5.491, 1.182, 6.618], [4.55, 0.44, 13.888], [4.921, 8.402, 12.62], [6.605, 1.756, 13.309], [6.044, 9.525, 10.357], [7.615, 5.301, 9.023], [2.109, 6.927, 8.761], [10.08, 1.79, 8.617], [6.186, 6.925, 10.742], [6.416, 6.373, 9.231], [4.412, 10.348, 8.58], [3.906, 3.559, 8.1], [4.159, 0.345, 7.043], [9.16, 0.304, 12.532], [4.932, 7.461, 14.96], [9.396, 4.462, 7.341], [4.299, 2.943, 12.995], [4.849, 1.063, 11.223], [6.806, 7.455, 6.734], [1.114, 6.364, 7.629], [6.284, 1.548, 9.114], [2.072, 2.208, 9.217], [2.573, 7.153, 5.599], [4.028, 4.717, 9.221], [5.128, 5.672, 8.568], [10.321, 3.659, 10.385], [10.165, 7.796, 9.798], [6.64, 1.864, 7.548], [7.368, 5.939, 6.479], [2.091, 3.96, 12.088], [0.156, 0.991, 12.62], [10.228, 5.005, 12.72], [8.967, 9.215, 12.301], [9.496, 8.738, 6.806], [3.752, 9.564, 6.151], [1.523, 3.654, 7.107], [5.088, 1.548, 12.752], [0.534, 2.252, 9.846], [4.372, 4.153, 10.695], [0.493, 5.216, 5.411], [7.442, 8.704, 12.336], [6.892, 3.44, 7.271], [0.137, 2.495, 13.237], [9.544, 8.254, 8.368], [1.056, 6.641, 6.037], [9.864, 6.273, 10.279], [9.624, 8.832, 10.884], [0.614, 1.208, 11.063], [3.296, 7.754, 8.015], [2.926, 1.389, 6.89], [8.011, 1.134, 7.151], [1.076, 10.495, 13.463], [3.704, 4.245, 12.193], [10.473, 7.84, 5.854], [5.292, 7.533, 6.119], [9.605, 1.288, 7.123], [10.063, 10.273, 6.741], [5.369, 0.385, 9.819], [0.107, 3.94, 6.403], [7.954, 8.522, 6.264], [10.096, 2.412, 6.015], [6.096, 8.375, 11.492], [1.934, 2.263, 19.895], [6.609, 9.255, 19.885], [1.928, 3.983, 21.772], [8.648, 0.482, 23.154], [5.762, 2.382, 18.046], [4.646, 7.488, 21.578], [3.401, 0.484, 23.163], [6.062, 2.234, 22.053], [1.987, 4.464, 17.925], [0.127, 9.223, 17.783], [9.241, 2.257, 17.153], [9.899, 3.986, 21.568], [6.516, 2.383, 20.0], [9.898, 0.485, 21.571], [4.697, 2.238, 23.53], [6.011, 7.69, 17.85], [4.647, 0.488, 21.576], [0.815, 5.734, 22.053], [9.118, 2.216, 19.453], [10.149, 4.121, 17.213], [3.669, 8.997, 19.214], [9.896, 7.486, 21.568], [1.927, 7.486, 21.773], [5.762, 2.21, 15.832], [9.945, 2.237, 23.528], [7.505, 9.235, 23.577], [7.505, 5.73, 23.582], [5.337, 9.618, 18.232], [6.062, 9.234, 22.055], [1.427, 4.35, 14.632], [5.709, 5.306, 16.922], [2.255, 2.235, 23.589], [7.799, 7.365, 18.974], [8.218, 0.276, 19.55], [4.547, 3.8, 18.765], [2.256, 9.235, 23.588], [7.481, 3.462, 17.864], [3.4, 7.484, 23.165], [7.177, 0.484, 21.762], [4.647, 3.992, 21.578], [1.927, 0.484, 21.775], [1.196, 9.263, 19.978], [0.814, 2.234, 22.057], [4.319, 0.944, 18.599], [6.546, 6.757, 15.987], [3.723, 6.11, 19.301], [9.946, 9.231, 23.528], [8.651, 7.481, 23.154], [8.073, 3.889, 19.73], [7.504, 2.232, 23.576], [2.55, 0.36, 19.42], [2.328, 7.499, 19.606], [0.814, 9.234, 22.056], [1.587, 3.311, 16.302], [7.177, 3.984, 21.763], [6.517, 5.675, 19.788], [7.212, 8.85, 15.203], [9.398, 0.32, 17.87], [7.174, 7.482, 21.77], [3.4, 3.984, 23.164], [9.946, 5.732, 23.525], [8.65, 3.982, 23.152], [1.261, 5.628, 20.029], [0.398, 1.824, 16.247], [4.697, 5.735, 23.54], [7.248, 4.056, 14.378], [2.254, 5.735, 23.584], [2.777, 4.112, 19.68], [2.261, 7.922, 13.94], [9.04, 5.69, 19.225], [4.699, 9.237, 23.534], [6.06, 5.732, 22.061], [8.154, 6.475, 14.572], [3.166, 2.178, 16.169], [8.846, 8.078, 15.176], [9.077, 8.88, 19.28], [3.965, 5.647, 12.9], [9.724, 8.415, 13.514], [8.082, 4.884, 11.72], [1.68, 10.401, 17.76], [6.845, 0.579, 18.082], [8.28, 1.905, 15.469], [4.811, 10.033, 16.239], [3.794, 7.244, 13.563], [8.389, 7.351, 17.014], [4.337, 1.12, 15.563], [0.966, 7.279, 18.103], [8.256, 5.112, 13.462], [5.199, 5.508, 18.57], [0.893, 8.915, 14.191], [5.511, 9.252, 14.612], [0.23, 5.5, 18.315]]}, "structure_after_r2SCAN": {"cell_angstrom": [10.5, 10.5, 29.0], "elements": "Si Si O O Si O Si O Si Si O O O O O O Si O O Si O O Si O O O O O Si O O O O Si O O Si Si O O Si O Si Si O O Si Si O O O O O O Si O O O O O O O Si O O Si O Si Si O O Si O O O Hf Hf O Hf Hf O Hf Hf O O O O O O Hf O O O O O O O O O Hf Hf O O O Hf Hf O O O Hf O O O O Hf O Hf O O Hf Hf O Hf Hf Hf Hf O O O O O Hf O Hf O O O O O Hf O O O Hf O O Al O O O O O O O O Al O Al O Al Al Al Ga Ga", "tags": "10101111000111100010000110110000000110011110001110101001110001100001000111221222111212212211122122212112111212222121112212112121112222112121112211111111111111111111", "positions_angstrom": [[1.027, 3.848, 13.078], [3.743, 7.962, 6.451], [10.66, 8.579, 15.645], [6.683, 7.696, 8.346], [9.659, 4.902, 11.039], [1.313, 7.922, 9.735], [7.251, 2.271, 14.528], [2.708, 5.624, 9.503], [7.82, 4.75, 7.504], [2.595, 2.684, 7.781], [5.491, 1.182, 6.618], [4.687, 0.343, 13.757], [5.022, 8.35, 12.615], [6.727, 1.663, 13.082], [6.087, 9.526, 10.338], [7.615, 5.301, 9.023], [2.109, 6.927, 8.761], [10.08, 1.79, 8.617], [6.232, 6.913, 10.744], [6.416, 6.373, 9.231], [4.412, 10.348, 8.58], [3.906, 3.559, 8.1], [4.159, 0.345, 7.043], [9.22, 0.269, 12.553], [5.109, 7.234, 14.853], [9.396, 4.462, 7.341], [4.401, 2.887, 12.959], [4.798, 1.036, 11.156], [6.806, 7.455, 6.734], [1.114, 6.364, 7.629], [6.284, 1.548, 9.114], [2.072, 2.208, 9.217], [2.573, 7.153, 5.599], [4.028, 4.717, 9.221], [5.128, 5.672, 8.568], [10.399, 3.66, 10.31], [10.192, 7.809, 9.779], [6.64, 1.864, 7.548], [7.368, 5.939, 6.479], [2.182, 3.843, 11.951], [0.225, 0.929, 12.576], [10.335, 4.938, 12.645], [9.032, 9.192, 12.282], [9.496, 8.738, 6.806], [3.752, 9.564, 6.151], [1.523, 3.654, 7.107], [5.162, 1.486, 12.666], [0.553, 2.226, 9.827], [4.457, 4.103, 10.642], [0.493, 5.216, 5.411], [7.497, 8.71, 12.32], [6.892, 3.44, 7.271], [0.22, 2.447, 13.161], [9.544, 8.254, 8.368], [1.056, 6.641, 6.037], [9.918, 6.278, 10.246], [9.629, 8.858, 10.833], [0.609, 1.149, 11.007], [3.296, 7.754, 8.015], [2.926, 1.389, 6.89], [8.011, 1.134, 7.151], [1.182, 10.411, 13.342], [3.785, 4.15, 12.128], [10.473, 7.84, 5.854], [5.292, 7.533, 6.119], [9.605, 1.288, 7.123], [10.063, 10.273, 6.741], [5.379, 0.371, 9.795], [0.107, 3.94, 6.403], [7.954, 8.522, 6.264], [10.096, 2.412, 6.015], [6.17, 8.371, 11.458], [2.293, 2.009, 19.626], [6.969, 8.998, 19.624], [2.372, 3.717, 21.494], [9.092, 0.216, 22.876], [6.118, 2.144, 17.809], [5.09, 7.222, 21.301], [3.845, 0.218, 22.886], [6.506, 1.968, 21.775], [2.354, 4.264, 17.672], [0.476, 8.995, 17.616], [9.549, 1.967, 16.849], [10.343, 3.72, 21.29], [6.94, 2.085, 19.73], [10.342, 0.219, 21.294], [5.141, 1.972, 23.252], [6.266, 7.353, 17.712], [5.091, 0.222, 21.298], [1.259, 5.468, 21.776], [9.495, 1.96, 19.188], [10.488, 3.836, 17.055], [4.028, 8.752, 18.962], [10.34, 7.22, 21.291], [2.371, 7.22, 21.496], [6.04, 1.953, 15.643], [10.389, 1.971, 23.25], [7.949, 8.969, 23.3], [7.949, 5.464, 23.305], [5.692, 9.357, 17.985], [6.506, 8.968, 21.778], [1.641, 4.25, 14.483], [6.001, 5.004, 16.678], [2.698, 1.969, 23.311], [8.137, 7.13, 18.789], [8.547, 0.062, 19.293], [4.938, 3.558, 18.563], [2.7, 8.969, 23.31], [7.845, 3.206, 17.59], [3.844, 7.219, 22.887], [7.621, 0.218, 21.484], [5.091, 3.726, 21.3], [2.371, 0.219, 21.497], [1.57, 9.0, 19.694], [1.258, 1.968, 21.779], [4.69, 0.69, 18.348], [6.752, 6.522, 15.808], [4.092, 5.848, 19.09], [10.39, 8.965, 23.25], [9.095, 7.215, 22.877], [8.486, 3.644, 19.437], [7.948, 1.966, 23.299], [2.917, 0.114, 19.145], [2.7, 7.237, 19.325], [1.257, 8.968, 21.779], [1.876, 3.116, 16.082], [7.621, 3.718, 21.485], [6.903, 5.398, 19.543], [7.394, 8.659, 15.123], [9.743, 0.08, 17.617], [7.618, 7.216, 21.492], [3.844, 3.718, 22.886], [10.39, 5.466, 23.247], [9.094, 3.716, 22.875], [1.634, 5.38, 19.764], [0.694, 1.622, 15.912], [5.141, 5.469, 23.262], [7.555, 3.828, 14.282], [2.698, 5.469, 23.306], [3.151, 3.854, 19.405], [2.396, 7.841, 13.831], [9.414, 5.476, 18.987], [5.143, 8.971, 23.256], [6.504, 5.466, 21.783], [8.348, 6.319, 14.418], [3.461, 2.003, 16.07], [9.041, 7.899, 15.092], [9.425, 8.657, 19.071], [4.029, 5.556, 12.818], [9.834, 8.332, 13.411], [8.176, 4.806, 11.638], [2.019, 10.198, 17.498], [7.196, 0.313, 17.803], [8.53, 1.589, 15.19], [5.03, 9.794, 16.047], [3.906, 7.121, 13.515], [8.643, 7.145, 16.829], [4.568, 0.904, 15.443], [1.323, 7.031, 17.833], [8.466, 4.946, 13.361], [5.569, 5.294, 18.337], [1.025, 8.824, 14.052], [5.716, 9.032, 14.448], [0.594, 5.267, 18.075]]}, "run_times": ["melt and quench of 2 cells with the learned potential PET-MAD, 64 runs (164 atoms): 2,020 to 6,448 s each on 4 vCPUs (AMD EPYC, Intel Xeon).", "r²SCAN relaxation, 128 runs (164 atoms): 102 to 666 s each on 16 vCPUs (AMD EPYC, Intel Xeon).", "HSE06 single point, 4 runs (164 atoms): 408 to 1,128 s each on 16 vCPUs (AMD EPYC, Intel Xeon)."]}